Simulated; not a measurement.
{"formula": "SrAu2Ga2", "space_group": "P4/nmm", "property": "plasma frequency and Fermi velocity", "method": {"name": "r²SCAN", "program": "The DFT code and BoltzTraP2 26.3.1", "known_error": "In our tests on 28 metals, its plasma frequencies missed the measured ones by 13% in the median and were mostly too high, most of all in the magnets Fe and FeSn, at 1.7 and 2.6 times the measured."}, "notes": ["BoltzTraP2 interpolated the bands from 654 irreducible k-points. The sums over the Fermi surface are at 300 K, without spin–orbit coupling. The plasma frequency is Drude's, unscreened. All electrons are taken to have one mean free path λ, which isn't calculated. Correlations that make electrons heavier are left out."], "values": {"plasma_frequency_eV": 5.25, "rms_fermi_velocity_1e5_m_per_s": 7.46, "resistivity_times_mean_free_path_1e-16_ohm_m2": 13.7, "lowest_plasma_frequency_eV": 3.83, "highest_plasma_frequency_eV": 5.83, "resistivity_times_mean_free_path_along_best_axis_1e-16_ohm_m2": 10.8, "resistivity_times_mean_free_path_along_worst_axis_1e-16_ohm_m2": 29.7}, "structure": {"origin_choice": 2, "cell": {"a": 4.512, "c": 10.5}, "sites": [["Sr", "2c", 0.25, 0.25, 0.2509], ["Au", "2a", 0.75, 0.25, 0], ["Au", "2c", 0.25, 0.25, 0.6286], ["Ga", "2b", 0.75, 0.25, 0.5], ["Ga", "2c", 0.25, 0.25, 0.8742]], "relaxed_in": "r²SCAN", "starting_structure": "a calculated one from the Materials Project"}, "ground_state": {"method": "r²SCAN", "program": "dft", "energy_above_hull_meV_per_atom": 0, "magnetic_order": "none"}, "notes_on_the_results": {"notes": ["The plasma frequency is 5.83 eV in the ab plane and 3.83 along c, with a root mean square of 5.25.", "The resistivity times λ is 10.8 × 10⁻¹⁶ Ω m² in the ab plane and 29.7 along c, with a harmonic mean of 13.7."]}, "run_times": {"this_property": ["r²SCAN single point with band energies (10 atoms, 216 k-points, bands at 50 k-points): 25 s on 4 vCPUs (AMD EPYC).", "r²SCAN single point with band energies, 6 runs (10 atoms, 216 k-points): from 10 s (bands at 105 k-points) to 40 s (bands at 654 k-points) on 16 vCPUs, summing to 2.5 min.", "BoltzTraP2, band interpolation and Boltzmann transport, 4 runs (10 atoms): from 5 s (7 bands, 50 irreducible k-points) to 9 s (8 bands, 654 irreducible k-points) on 4 vCPUs, summing to 28 s.", "Together these used 43 vCPU-minutes."]}}